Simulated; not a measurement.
{"formula": "SrAu4Sb", "space_group": "F-43m", "property": "Mössbauer parameters", "of": {"nucleus": "197Au"}, "method": {"name": "r²SCAN", "program": "dft", "known_error": "Those of linear gold(I) were 11 to 38% too small, and those of square-planar gold(III) up to 1.9 mm/s off, most of all where the measured one is near zero."}, "notes": ["Spin–orbit coupling is left out, which can move the gradients at and beside Au and Sb. In our tests it moved some heavy elements' by next to nothing, and Bi's in Bi₂Se₃ by over half."], "values": {"sites": {"Au": {"isomer_shift_mm_per_s": null, "quadrupole_splitting_mm_per_s": -2.64, "Vzz_1e21_V_per_m2": -24.9, "asymmetry": 0, "Vzz_axis": "along ⟨111⟩"}}}, "structure": {"cell": {"a": 8.042}, "sites": [["Sr", "4a", 0, 0, 0], ["Au", "16e", 0.6252, 0.6252, 0.6252], ["Sb", "4c", 0.25, 0.25, 0.25]], "relaxed_in": "r²SCAN", "starting_structure": "a calculated one from the Alexandria database"}, "ground_state": {"method": "r²SCAN", "program": "dft", "energy_above_hull_meV_per_atom": 93, "magnetic_order": "none"}, "notes_on_the_results": {"notes": ["The parameters are for atoms at rest. Velocities are for the γ ray of 77.3 keV. The splitting has the sign of eQVzz, for the ground level's tabulated quadrupole moment Q of +547 mb (Stone, IAEA, INDC(NDS)-0833, 2021).", "At Au the isomer shift comes out as +1.01 mm/s.", "By Löwdin's projections in the DFT code, Au's d orbitals hold 9.73 electrons, and dxy + dx²−y² − (dxz + dyz)/2 − dz² is +0.02, with z along the axis of Vzz. These counts move charge from anions to cations, so they compare only between sites with like neighbours, and to about 0.03 electron. A positive imbalance makes Vzz more positive, but uneven p orbitals, which aren't counted, often outweigh it.", "The isomer shift is against a source in Pt, from the density at the nucleus by a straight line that is fitted to the measured shifts of 12 sites. It misses those by nearly a fifth of their range, so the shift isn't given as a value."]}, "run_times": {"this_property": ["r²SCAN single point with electric field gradients (6 atoms, 15×15×15 k-mesh): 94 s on 4 vCPUs (Intel Xeon).", "r²SCAN single point with electric field gradients on a coarser k-mesh as a check (6 atoms, 11×11×11 k-mesh): 33 s on 4 vCPUs (Intel Xeon).", "r²SCAN single point (6 atoms, 9×9×9 k-mesh): 12 s on 4 vCPUs (AMD EPYC).", "Together these used 9.3 vCPU-minutes."]}}